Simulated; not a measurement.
{"formula": "SrMgBr4", "space_group": "P2/m", "property": "effective masses", "method": {"name": "r²SCAN+rVV10 without spin–orbit coupling or phonons, as the bare bands' conductivity masses, averaged over each edge's carriers at 300 K", "program": "The DFT code and BoltzTraP2 26.3.1", "known_error": "In our tests against HSE06 with spin–orbit coupling, r²SCAN's mean masses were 8% off for the electrons of 12 semiconductors and 13% off for the holes of nine, which were mostly too light."}, "notes": ["The layers lie in the bc plane.", "A carrier's mass is the harmonic mean over directions.", "The distance to the next band is the least at one k-point, among the states within 0.1 eV of the edge.", "The remaining notes are on the crystal's structure and ground state.", "The gap of a halide in r²SCAN+rVV10 is typically 25 to 35% too narrow, by our tests."], "structure": {"cell": {"a": 6.253, "b": 4.112, "c": 7.341, "beta": 91.52}, "sites": [["Sr", "1a", 0, 0, 0], ["Mg", "1f", 0, 0.5, 0.5], ["Br", "2m", 0.237, 0, 0.3636], ["Br", "2n", 0.2563, 0.5, 0.801]], "relaxed_in": "r²SCAN+rVV10", "starting_structure": "a calculated one from the Alexandria database"}, "values": {"electron_mass_mₑ": 0.39, "electron_masses_by_direction_mₑ": {"along b": 0.33, "at 3° from c": 0.37, "at 3° from the normal to the bc plane": 0.52}, "electron_mass_within_layers_mₑ": 0.35, "electron_density_of_states_mass_mₑ": 0.39, "effective_density_of_conduction_states_at_300_K_per_cm3": 6.1e+18, "conduction_bottom_at": "Γ", "distance_to_the_next_conduction_band_eV": 0.89, "hole_mass_mₑ": 1.3, "hole_masses_by_direction_mₑ": {"at 3° from the normal to the bc plane": 0.56, "at 3° from c": 3.1, "along b": 4.0}, "hole_mass_within_layers_mₑ": 3.5, "hole_density_of_states_mass_mₑ": 1.9, "effective_density_of_valence_states_at_300_K_per_cm3": 6.4e+19, "valence_top_at": "Γ", "distance_to_the_next_valence_band_eV": 0.26}, "ground_state": {"method": "r²SCAN+rVV10", "program": "dft", "energy_above_hull_meV_per_atom": 76, "magnetic_order": "none"}, "run_times": {"this_property": ["r²SCAN+rVV10 single point with band energies (6 atoms, 48 k-points, bands at 84 k-points): 12 s on 4 vCPUs (Intel Xeon).", "r²SCAN+rVV10 single point with band energies, 4 runs (6 atoms, 48 k-points): from 3 s (bands at 262 k-points) to 11 s (bands at 320 k-points) on 16 vCPUs, summing to 28 s.", "BoltzTraP2, band interpolation and Boltzmann transport (6 atoms, 4 bands, 563 irreducible k-points): 6 s on 4 vCPUs (AMD EPYC).", "Together these used 8.7 vCPU-minutes."]}}